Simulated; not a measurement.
{"formula": "PbTe", "space_group": "I4/mmm", "property": "band gap under pressure", "method": {"name": "r²SCAN+rVV10, from cells of slightly less and more volume with the shape and atoms relaxed, at 0 K", "program": "dft", "known_error": "In our tests of r²SCAN on nine mostly stiff crystals without moments, the gap's dE/d ln V was on average 1.0 eV from the measured one and its dE/dP 7 meV per GPa, though a soft crystal's error per GPa can be many times that."}, "notes": ["Its molecules, chains or layers are only weakly bound to one another, so the modulus, and any slope per GPa, is rough.", "The remaining notes are on the crystal's structure and ground state.", "Without spin–orbit coupling, the gap in r²SCAN+rVV10 of a compound of Pb, Bi or Po can be far wider than the real one, as it is in PbTe and Bi₂Te₃.", "With spin–orbit coupling a gap in r²SCAN+rVV10 is usually too narrow, so it needn't be nearer the real one than the gap without."], "caution": "Some of these results are doubtful; see the notes after them.", "values": {"gap_slope_with_pressure_meV_per_GPa": -443, "gap_slope_with_log_volume_eV": 9.33, "least_direct_gap_slope_with_log_volume_eV": 4.59, "hydrostatic_bulk_modulus_GPa": 21.1}, "measured": ["Measured on PbTe (Fm-3m): bulk modulus 39.8 GPa.", "Measured on PbTe (rock-salt, Fm-3m): bulk modulus 41 GPa.", "Measured on PbTe (NaCl type, Fm-3m): bulk modulus 41.1 GPa (single crystal, 298 K, ultrasonic).", "Measured on PbTe (Fm-3m): pressure slope of the gap -70 meV/GPa.", "Measured on PbTe (Fm-3m): pressure slope of the gap -74 meV/GPa (295 K, direct gap, optical absorption edge).", "Measured on PbTe (Fm-3m): pressure slope of the gap -74 meV/GPa (conduction minimum at L)."], "structure": {"cell": {"a": 4.616, "c": 13.652}, "sites": [["Pb", "4e", 0, 0, 0.1415], ["Te", "4e", 0, 0, 0.3598]], "relaxed_in": "r²SCAN+rVV10", "starting_structure": "a calculated one from the Alexandria database"}, "ground_state": {"method": "r²SCAN+rVV10", "program": "dft", "energy_above_hull_meV_per_atom": 105, "band_gap_eV": 0.18, "band_gap_with_spin_orbit_eV": 0.0, "magnetic_order": "none"}, "notes_on_the_results": {"notes": ["With 1% less and more volume (steps of 0.01 in ln V), and the shape and atoms relaxed, the pressure changes by +0.22 and −0.20 GPa, which is a bulk modulus of 21.1 GPa. Each 1% of volume changes a by 0.19% and c by 0.63%.", "The r²SCAN+rVV10 gap changes by −94 meV when squeezed and by +92 meV when stretched, so dE/d ln V is 9.33 eV and dE/dP is −442.8 meV per GPa.", "The least direct gap changes by −46 meV when squeezed and by +46 meV when stretched, so its dE/d ln V is 4.59 eV and its dE/dP is −217.6 meV per GPa.", "In this method a strain lowers the structure's energy, so it is mechanically unstable, and these results are for it with its symmetry kept.", "Spin–orbit coupling closes the gap in r²SCAN+rVV10, so these values, which leave it out, may be far off.", "The remaining notes are on the crystal's structure and ground state.", "The crystal lies 105 meV per atom above another structure of this formula, a measured one (COD 9011358) in space group Fm-3m.", "Spin–orbit coupling takes the ground state's density of states at the Fermi level from 0.00 to 0.05 per eV per atom."]}, "run_times": {"this_property": ["r²SCAN+rVV10 relaxation in a fixed cell, 7 runs (4 atoms, 256 k-points): from 13 s (1 step) to 31 s (5 steps) on 4 vCPUs (Intel Xeon), summing to 2.0 min.", "r²SCAN+rVV10 single point with band energies, 3 runs (4 atoms): from 12 s (147 k-points, bands at 90 k-points) to 20 s (256 k-points, bands at 156 k-points) on 4 vCPUs (Intel Xeon), summing to 46 s.", "Together these used 11 vCPU-minutes."]}}